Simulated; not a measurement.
{"formula": "La2MgSn2", "space_group": "P4/mbm", "property": "relaxed structure and formation energy", "method": {"name": "r²SCAN", "program": "dft", "known_error": "On alloys and other crystals with few anions or none in our tests, it missed measured formation enthalpies by 0.05 eV per atom and volumes by 1.5% on average. Its competing phases and elements may have used any of our builds. Put on one zero, their energies agreed within 0.13 meV per atom in nine of ten, but about one magnetic run in fifty ended in another state."}, "notes": ["A learned potential took the relaxation's first steps, and DFT finished it. No distortion of lower symmetry was looked for, except any that an order of spins or orbitals brings, so the crystal may be unstable against one.", "The values with spin–orbit coupling rest on a further run, with no atom moved. All the others leave it out.", "The hull is built from a list of measured and predicted phases of these elements, in the same method. Most of those were relaxed by a learned potential and then loosely by DFT, which in a few left the potential's cell as it was.", "The states at the Fermi level are averaged over about 0.1 eV.", "The formation energy is relative to double hcp La, hcp Mg and grey Sn.", "Our list of phases has no other structure of this formula, so none was compared.", "r²SCAN puts grey tin, the reference for Sn, about 0.1 eV per atom too far below white tin, the metal (against the real difference in Mehl et al., arXiv:2010.07168). So a metal's formation energy can be about 0.1 eV too high for each Sn atom, as our fit to measured intermetallics also finds, with a wide scatter. That changes its energy above the hull only where elemental Sn is a competing phase."], "structure": {"cell": {"a": 7.984, "c": 4.763}, "sites": [["La", "4g", 0.1758, 0.6758, 0], ["Mg", "2b", 0, 0, 0.5], ["Sn", "4h", 0.3726, 0.8726, 0.5]], "relaxed_in": "r²SCAN", "before_relaxation": {"source": "a calculated one from the Alexandria database", "space_group": "P4/mbm", "cell": {"a": 7.973, "c": 4.761}, "sites": [["La", "4g", 0.1749, 0.6749, 0], ["Mg", "2b", 0, 0, 0.5], ["Sn", "4h", 0.3712, 0.8712, 0.5]]}}, "values": {"formation_energy_eV_per_atom": -0.797, "energy_above_hull_meV_per_atom": 0, "cohesive_energy_eV_per_atom": 4.02, "band_gap_eV": 0.0, "states_at_fermi_level_per_eV_per_atom": 0.43, "unenhanced_sommerfeld_coefficient_mJ_per_K2_per_mol_of_atoms": 1.01, "density_g_per_cm3": 5.9, "volume_Å3_per_atom": 30.36, "magnetic_order": "none", "formation_energy_with_spin_orbit_eV_per_atom": -0.801, "band_gap_with_spin_orbit_eV": 0.0, "states_at_fermi_level_with_spin_orbit_per_eV_per_atom": 0.42, "dimensions_of_bonding": 3, "is_polar": false, "nearest_neighbours_Å": {"Sn–Sn": 2.88, "Mg–Sn": 3.14, "La–Sn": 3.26}, "neighbours": {"La": "6 Sn (2 at 3.26 and 4 at 3.42 Å), 4 Mg at 3.79 Å and 1 La at 3.97 Å", "Mg": "4 Sn at 3.14 Å and 8 La at 3.79 Å", "Sn": "1 Sn at 2.88 Å, 2 Mg at 3.14 Å and 6 La (2 at 3.26 and 4 at 3.42 Å)"}, "lowest_mixture_of_other_formulas": [{"formula": "La4MgSn4", "space_group": "Pnma", "share_of_atoms": 0.6, "formation_energy_eV_per_atom": -0.853, "structure_is_by_analogy": true}, {"formula": "LaMgSn", "space_group": "I4/mmm", "share_of_atoms": 0.4, "formation_energy_eV_per_atom": -0.706, "structure_is_by_analogy": true}], "energy_above_that_mixture_meV_per_atom": -3}, "notes_on_the_results": {"notes": ["The relaxed crystal is itself among the listed phases, one built by analogy with a form of La₂MgSi₂.", "No lower state came from starting with parallel or opposed spins."]}, "run_times": {"relaxation_and_ground_state": ["The learned potential PET-MAD, first guess at the structure, which DFT may not use (10 atoms): 12 s on 4 vCPUs (AMD EPYC).", "r²SCAN single point, 8 runs (10 atoms): from 13 s (45 k-points, spin-polarised) to 39 s (128 k-points, spin-polarised, light settings) on 4 vCPUs (AMD EPYC), summing to 3.0 min.", "r²SCAN single point, 3 runs (20 atoms, 64 k-points, spin-polarised, light settings): 11 to 15 s each on 16 vCPUs (AMD EPYC), summing to 38 s.", "r²SCAN relaxation (10 atoms, 128 k-points, 4 steps): 10 s on 16 vCPUs (AMD EPYC).", "r²SCAN single point with band energies (10 atoms, 144 k-points, bands at 93 k-points): 15 s on 16 vCPUs (AMD EPYC).", "r²SCAN single point with density of states (10 atoms, 64 k-points, 512-point k-mesh for the density of states): 25 s on 4 vCPUs (AMD EPYC).", "r²SCAN+SOC single point with density of states (10 atoms, 64 k-points, 512-point k-mesh for the density of states): 28 s on 16 vCPUs (AMD EPYC).", "Together these used 39 vCPU-minutes."]}}